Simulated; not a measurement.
{"material": "amorphous Zr₀.₆Sn₀.₄O₂ on 3C-SiC", "family": "amorphous insulators on silicon, germanium and other cubic channels", "design": {"channel": "3C-SiC", "host": "Zr", "guest": "Sn", "share": 0.4, "nitrogen": 0}, "what": "one periodic stack of amorphous Zr₀.₆Sn₀.₄O₂ and 3C-SiC(001), with two interfaces", "formula": "Sn11Zr16C60O74Si70", "method": "A stack is periodic, with two abrupt interfaces on 3C-SiC(001), and has no native oxide, interlayer, hydrogen or fixed charge. Both of the channel's faces end in Si. The insulator has just enough extra anions to take the electrons of the faces' cut bonds. The insulator was melted and quenched between the faces by the learned potential PET-MAD, with every mass set to 25 u, under restraints that keep the channel whole, its back bonds free of anions, the anions apart and the film unpolarised. Then r²SCAN relaxed it for up to about eight steps at one k-point, with the channel's inner planes held, and lined up the two sides by the potentials at their atoms. The insulator's edges are medians over 6 cells of the glass alone, which PET-MAD quenched and r²SCAN relaxed. They are from PBE0 with 1/ε∞ of exact exchange, in one snapshot of PET-MAD's zero-point and 300 K vibrations. The channel's edges are HSE06's at r²SCAN's lattice, with the valence edge raised as spin–orbit coupling raises r²SCAN's. The code is our DFT code, but for the channel's lattice and spin–orbit shift and the glass's ε∞, which are VASP's.", "check_against_measurements": {"summary": "This method failed its check, against internal photoemission from one group on 12 channels and photoemission from seven groups on silicon. Between channels, a change in the insulator's conduction edge over the channel's valence edge was 0.68 eV off (root mean square), where 0.5 was allowed and predicting no change gives 0.70. A change of insulator was 0.69 eV off for electrons, against 0.64, and 0.87 for holes, against 0.92. Without silica, both were about twice as far off as predicting no change. Against internal photoemission, the conduction edges of insulators other than silica lay 0.5 eV too low on silicon, on average, and 0.5 eV too high on germanium. Barriers for holes were 0.7 eV too high on average, and Al₂O₃'s and HfO₂'s on silicon 0.9 to 2.3 eV too high. Nine of the alloy channels weren't compared, SiGe among them. The channel's gap, which the barrier for electrons subtracts, is unchecked, as are the density, the permittivity and the bonds.", "properties": {}}, "caveats": ["The potential feels no long-range field, and it sets where the ions near the interface end up, and so the interface's dipole. Melting eight pairs again in r²SCAN moved their mean barriers by up to 0.7 eV, and the standard errors leave that out.", "A stack has a gap if r²SCAN gives it over 0.3 eV at its one k-point. The others are averaged in, and the mean is unsound if they are the majority.", "By our own rule, a cell is partly crystallised if its cations' strongest Bragg peak is over half a perfect crystal's. Glassy ones have 0.15 to 0.4 of it, and some lie between.", "The hybrid's gaps of these glasses can miss those of real films by about 2 eV either way. Silica's is 9.9 eV against a measured 8.9 (Afanas'ev and Stesmans, 2000)."], "this_stack": {"electron_barrier_ev": 0.676, "hole_barrier_ev": 1.735, "r2scan_gap_at_one_k_point_ev": 2.292}, "mean_of_all_stacks": {"electron_barrier_ev": 0.637, "hole_barrier_ev": 1.774, "percent_with_a_gap": 80.0}, "partly_crystallised": false, "strongest_bragg_peak_of_the_cations": 0.312, "mean_atom_of_the_channel_faces": {"bonds_to_insulator_anions": 2.0, "bonds_to_insulator_cations": 0.0, "bonds_along_the_face": 0.0, "share_with_under_four_bonds": 0.0}, "largest_force_left_ev_angstrom": 0.208, "quench_ps": 13.8, "structure_from_learned_potential": {"lattice_angstrom": [[8.708, 4.354, 0.0], [-4.354, 8.708, 0.0], [0.0, 0.0, 31.052]], "sites_fractional": [["Si", 0.027, 0.018, 0.426], ["Si", 0.3132, 0.1076, 0.4168], ["Si", 0.1663, 0.4076, 0.4276], ["Si", 0.5333, 0.5052, 0.4229], ["Si", 0.3819, 0.7978, 0.4155], ["Si", 0.6665, 0.8896, 0.4238], ["Si", 0.5999, 0.1999, 0.4181], ["Si", 0.8875, 0.2953, 0.4183], ["Si", 0.8136, 0.6064, 0.4179], ["Si", 0.0961, 0.7013, 0.4184], ["C", 0.2496, 0.2625, 0.3884], ["C", 0.3494, 0.9523, 0.3823], ["C", 0.4509, 0.645, 0.3865], ["C", 0.5546, 0.3534, 0.3856], ["C", 0.6476, 0.0449, 0.3864], ["C", 0.7461, 0.755, 0.3862], ["C", 0.8499, 0.4502, 0.3841], ["C", 0.951, 0.1477, 0.3859], ["C", 0.0474, 0.858, 0.3877], ["C", 0.145, 0.5493, 0.3856], ["Si", 0.1007, 0.2029, 0.3514], ["Si", 0.1964, 0.9018, 0.35], ["Si", 0.2987, 0.5953, 0.3514], ["Si", 0.3994, 0.306, 0.3519], ["Si", 0.5006, 0.9994, 0.3493], ["Si", 0.5994, 0.6996, 0.3504], ["Si", 0.7013, 0.4008, 0.3496], ["Si", 0.8012, 0.0954, 0.3515], ["Si", 0.8982, 0.8059, 0.3519], ["Si", 0.9998, 0.4991, 0.3498], ["C", 0.15, 0.05, 0.3155], ["C", 0.45, 0.15, 0.3155], ["C", 0.35, 0.45, 0.3155], ["C", 0.65, 0.55, 0.3155], ["C", 0.55, 0.85, 0.3155], ["C", 0.85, 0.95, 0.3155], ["C", 0.75, 0.25, 0.3155], ["C", 0.05, 0.35, 0.3155], ["C", 0.95, 0.65, 0.3155], ["C", 0.25, 0.75, 0.3155], ["Si", 0.0, 0.0, 0.2804], ["Si", 0.3, 0.1, 0.2804], ["Si", 0.2, 0.4, 0.2804], ["Si", 0.5, 0.5, 0.2804], ["Si", 0.4, 0.8, 0.2804], ["Si", 0.7, 0.9, 0.2804], ["Si", 0.6, 0.2, 0.2804], ["Si", 0.9, 0.3, 0.2804], ["Si", 0.8, 0.6, 0.2804], ["Si", 0.1, 0.7, 0.2804], ["C", 0.25, 0.25, 0.2454], ["C", 0.35, 0.95, 0.2454], ["C", 0.45, 0.65, 0.2454], ["C", 0.55, 0.35, 0.2454], ["C", 0.65, 0.05, 0.2454], ["C", 0.75, 0.75, 0.2454], ["C", 0.85, 0.45, 0.2454], ["C", 0.95, 0.15, 0.2454], ["C", 0.05, 0.85, 0.2454], ["C", 0.15, 0.55, 0.2454], ["Si", 0.1, 0.2, 0.2103], ["Si", 0.2, 0.9, 0.2103], ["Si", 0.3, 0.6, 0.2103], ["Si", 0.4, 0.3, 0.2103], ["Si", 0.5, 1.0, 0.2103], ["Si", 0.6, 0.7, 0.2103], ["Si", 0.7, 0.4, 0.2103], ["Si", 0.8, 0.1, 0.2103], ["Si", 0.9, 0.8, 0.2103], ["Si", 1.0, 0.5, 0.2103], ["C", 0.15, 0.05, 0.1753], ["C", 0.45, 0.15, 0.1753], ["C", 0.35, 0.45, 0.1753], ["C", 0.65, 0.55, 0.1753], ["C", 0.55, 0.85, 0.1753], ["C", 0.85, 0.95, 0.1753], ["C", 0.75, 0.25, 0.1753], ["C", 0.05, 0.35, 0.1753], ["C", 0.95, 0.65, 0.1753], ["C", 0.25, 0.75, 0.1753], ["Si", 0.0, 0.0, 0.1402], ["Si", 0.3, 0.1, 0.1402], ["Si", 0.2, 0.4, 0.1402], ["Si", 0.5, 0.5, 0.1402], ["Si", 0.4, 0.8, 0.1402], ["Si", 0.7, 0.9, 0.1402], ["Si", 0.6, 0.2, 0.1402], ["Si", 0.9, 0.3, 0.1402], ["Si", 0.8, 0.6, 0.1402], ["Si", 0.1, 0.7, 0.1402], ["C", 0.25, 0.25, 0.1052], ["C", 0.35, 0.95, 0.1052], ["C", 0.45, 0.65, 0.1052], ["C", 0.55, 0.35, 0.1052], ["C", 0.65, 0.05, 0.1052], ["C", 0.75, 0.75, 0.1052], ["C", 0.85, 0.45, 0.1052], ["C", 0.95, 0.15, 0.1052], ["C", 0.05, 0.85, 0.1052], ["C", 0.15, 0.55, 0.1052], ["Si", 0.1004, 0.1999, 0.0713], ["Si", 0.2025, 0.9016, 0.0693], ["Si", 0.3008, 0.602, 0.071], ["Si", 0.3989, 0.3015, 0.0716], ["Si", 0.4962, 0.9991, 0.068], ["Si", 0.6036, 0.7012, 0.0669], ["Si", 0.7032, 0.4013, 0.0701], ["Si", 0.7988, 0.0959, 0.0709], ["Si", 0.8963, 0.7981, 0.0689], ["Si", 0.9989, 0.5006, 0.0709], ["C", 0.1501, 0.0544, 0.035], ["C", 0.4444, 0.1557, 0.0358], ["C", 0.3519, 0.4526, 0.0369], ["C", 0.6619, 0.5507, 0.0316], ["C", 0.5456, 0.8502, 0.0283], ["C", 0.8445, 0.948, 0.0335], ["C", 0.7488, 0.2458, 0.0381], ["C", 0.0497, 0.3497, 0.037], ["C", 0.9501, 0.6471, 0.0345], ["C", 0.2524, 0.7483, 0.0341], ["Si", 0.9997, 0.9976, 0.0019], ["Si", 0.2911, 0.1291, 0.9998], ["Si", 0.1975, 0.4103, 0.004], ["Si", 0.5083, 0.4873, 0.003], ["Si", 0.3978, 0.7693, 0.9943], ["Si", 0.6925, 0.925, 0.9934], ["Si", 0.5961, 0.2083, 0.0035], ["Si", 0.902, 0.2818, 0.0046], ["Si", 0.8308, 0.5735, 0.9913], ["Si", 0.0967, 0.7051, 0.0016], ["O", 0.4791, 0.8352, 0.7451], ["O", 0.0169, 0.5649, 0.6651], ["Zr", 0.3608, 0.5721, 0.5106], ["O", 0.1463, 0.5538, 0.9768], ["Zr", 0.0515, 0.7693, 0.8289], ["O", 0.179, 0.9367, 0.8149], ["O", 0.3268, 0.7897, 0.9465], ["O", 0.5388, 0.2634, 0.713], ["O", 0.212, 0.4829, 0.4713], ["O", 0.6864, 0.0852, 0.7652], ["O", 0.846, 0.4104, 0.9777], ["O", 0.6999, 0.4453, 0.777], ["O", 0.0214, 0.3402, 0.4454], ["O", 0.3004, 0.3732, 0.792], ["Zr", 0.971, 0.0534, 0.6493], ["O", 0.0055, 0.1547, 0.7012], ["O", 0.8036, 0.3909, 0.6796], ["O", 0.6423, 0.0771, 0.9755], ["Sn", 0.4362, 0.9383, 0.5243], ["O", 0.0557, 0.2317, 0.8249], ["Sn", 0.7973, 0.0461, 0.511], ["O", 0.7099, 0.6401, 0.7037], ["O", 0.7961, 0.2686, 0.8364], ["Zr", 0.8424, 0.6422, 0.6518], ["O", 0.1457, 0.9904, 0.6256], ["O", 0.0202, 0.4412, 0.751], ["Zr", 0.5781, 0.5381, 0.5897], ["O", 0.35, 0.8274, 0.8696], ["O", 0.2408, 0.275, 0.9766], ["O", 0.0528, 0.0171, 0.9018], ["O", 0.1051, 0.742, 0.888], ["Sn", 0.2257, 0.5126, 0.7517], ["O", 0.8663, 0.8545, 0.6479], ["O", 0.2002, 0.6951, 0.7786], ["O", 0.385, 0.1932, 0.6155], ["O", 0.2582, 0.503, 0.8988], ["Sn", 0.5007, 0.45, 0.8027], ["O", 0.3173, 0.1059, 0.5276], ["O", 0.8595, 0.8143, 0.8384], ["O", 0.7862, 0.9107, 0.5584], ["Zr", 0.0062, 0.3607, 0.6842], ["Zr", 0.4045, 0.6468, 0.8969], ["O", 0.9562, 0.031, 0.4715], ["Zr", 0.6872, 0.9202, 0.6121], ["Zr", 0.2618, 0.1699, 0.8192], ["O", 0.7926, 0.5069, 0.5996], ["Sn", 0.9162, 0.3921, 0.8041], ["O", 0.5701, 0.9215, 0.8371], ["O", 0.3792, 0.4347, 0.5601], ["O", 0.5483, 0.6307, 0.5366], ["O", 0.3927, 0.0545, 0.7824], ["Zr", 0.5116, 0.7289, 0.6896], ["O", 0.6786, 0.5607, 0.4443], ["Sn", 0.8176, 0.294, 0.5917], ["O", 0.7273, 0.8489, 0.9496], ["O", 0.9542, 0.6537, 0.4442], ["O", 0.3516, 0.0961, 0.6924], ["O", 0.8654, 0.2198, 0.5354], ["O", 0.5489, 0.347, 0.9764], ["O", 0.6167, 0.3279, 0.5768], ["O", 0.5091, 0.4758, 0.6566], ["O", 0.4346, 0.6228, 0.8279], ["O", 0.8963, 0.6324, 0.9467], ["O", 0.456, 0.1517, 0.4427], ["O", 0.5688, 0.9394, 0.6737], ["O", 0.6298, 0.7129, 0.6265], ["Sn", 0.6433, 0.4438, 0.7136], ["O", 0.7439, 0.2436, 0.4444], ["O", 0.4524, 0.5373, 0.7397], ["O", 0.243, 0.7489, 0.4417], ["O", 0.4818, 0.9379, 0.5886], ["O", 0.6066, 0.6686, 0.893], ["Zr", 0.3406, 0.9718, 0.6383], ["O", 0.184, 0.0522, 0.4436], ["Zr", 0.3872, 0.3008, 0.6698], ["O", 0.306, 0.116, 0.8755], ["O", 0.4604, 0.6173, 0.9733], ["O", 0.9486, 0.1422, 0.9766], ["O", 0.5082, 0.8486, 0.4464], ["O", 0.3323, 0.0315, 0.9614], ["O", 0.4614, 0.4589, 0.4664], ["Zr", 0.9418, 0.1703, 0.881], ["O", 0.7547, 0.0607, 0.8805], ["O", 0.344, 0.7756, 0.6589], ["O", 0.5003, 0.2655, 0.8315], ["O", 0.2249, 0.3985, 0.6962], ["Zr", 0.3751, 0.8455, 0.8041], ["O", 0.7741, 0.1121, 0.6241], ["O", 0.9925, 0.5484, 0.8388], ["O", 0.3236, 0.775, 0.5218], ["Sn", 0.6448, 0.1173, 0.8269], ["O", 0.5861, 0.0878, 0.5217], ["Zr", 0.7117, 0.8391, 0.8821], ["O", 0.0575, 0.8549, 0.9777], ["Sn", 0.2406, 0.9502, 0.9091], ["O", 0.9856, 0.3459, 0.9072], ["O", 0.7374, 0.9033, 0.4688], ["Sn", 0.4468, 0.2351, 0.5546], ["O", 0.9956, 0.2664, 0.6244], ["Zr", 0.0561, 0.537, 0.9055], ["Sn", 0.5222, 0.0468, 0.7298]]}, "structure_after_r2scan": {"lattice_angstrom": [[8.708, 4.354, 0.0], [-4.354, 8.708, 0.0], [0.0, 0.0, 31.052]], "sites_fractional": [["Si", 0.0272, 0.0158, 0.4247], ["Si", 0.3135, 0.1071, 0.4173], ["Si", 0.169, 0.4034, 0.4272], ["Si", 0.5352, 0.5023, 0.4221], ["Si", 0.3807, 0.7967, 0.4165], ["Si", 0.6701, 0.886, 0.4242], ["Si", 0.6007, 0.2003, 0.4186], ["Si", 0.8881, 0.2957, 0.4181], ["Si", 0.8134, 0.6063, 0.4175], ["Si", 0.0958, 0.7019, 0.418], ["C", 0.2506, 0.2614, 0.3882], ["C", 0.3502, 0.9514, 0.383], ["C", 0.4509, 0.6445, 0.3874], ["C", 0.5556, 0.352, 0.385], ["C", 0.6492, 0.0434, 0.3876], ["C", 0.7466, 0.7545, 0.3858], ["C", 0.8502, 0.4504, 0.3841], ["C", 0.9512, 0.1477, 0.386], ["C", 0.0478, 0.8578, 0.3871], ["C", 0.1461, 0.5483, 0.3862], ["Si", 0.1012, 0.2027, 0.3515], ["Si", 0.1975, 0.9019, 0.3501], ["Si", 0.2989, 0.5953, 0.3517], ["Si", 0.3999, 0.3053, 0.3517], ["Si", 0.501, 0.9988, 0.3499], ["Si", 0.5993, 0.6994, 0.3506], ["Si", 0.7019, 0.4007, 0.3495], ["Si", 0.8015, 0.0954, 0.3517], ["Si", 0.8985, 0.8057, 0.3515], ["Si", 0.0004, 0.4989, 0.35], ["C", 0.15, 0.05, 0.3155], ["C", 0.45, 0.15, 0.3155], ["C", 0.35, 0.45, 0.3155], ["C", 0.65, 0.55, 0.3155], ["C", 0.55, 0.85, 0.3155], ["C", 0.85, 0.95, 0.3155], ["C", 0.75, 0.25, 0.3155], ["C", 0.05, 0.35, 0.3155], ["C", 0.95, 0.65, 0.3155], ["C", 0.25, 0.75, 0.3155], ["Si", 0.0, 0.0, 0.2804], ["Si", 0.3, 0.1, 0.2804], ["Si", 0.2, 0.4, 0.2804], ["Si", 0.5, 0.5, 0.2804], ["Si", 0.4, 0.8, 0.2804], ["Si", 0.7, 0.9, 0.2804], ["Si", 0.6, 0.2, 0.2804], ["Si", 0.9, 0.3, 0.2804], ["Si", 0.8, 0.6, 0.2804], ["Si", 0.1, 0.7, 0.2804], ["C", 0.25, 0.25, 0.2454], ["C", 0.35, 0.95, 0.2454], ["C", 0.45, 0.65, 0.2454], ["C", 0.55, 0.35, 0.2454], ["C", 0.65, 0.05, 0.2454], ["C", 0.75, 0.75, 0.2454], ["C", 0.85, 0.45, 0.2454], ["C", 0.95, 0.15, 0.2454], ["C", 0.05, 0.85, 0.2454], ["C", 0.15, 0.55, 0.2454], ["Si", 0.1, 0.2, 0.2103], ["Si", 0.2, 0.9, 0.2103], ["Si", 0.3, 0.6, 0.2103], ["Si", 0.4, 0.3, 0.2103], ["Si", 0.5, 1.0, 0.2103], ["Si", 0.6, 0.7, 0.2103], ["Si", 0.7, 0.4, 0.2103], ["Si", 0.8, 0.1, 0.2103], ["Si", 0.9, 0.8, 0.2103], ["Si", 1.0, 0.5, 0.2103], ["C", 0.15, 0.05, 0.1753], ["C", 0.45, 0.15, 0.1753], ["C", 0.35, 0.45, 0.1753], ["C", 0.65, 0.55, 0.1753], ["C", 0.55, 0.85, 0.1753], ["C", 0.85, 0.95, 0.1753], ["C", 0.75, 0.25, 0.1753], ["C", 0.05, 0.35, 0.1753], ["C", 0.95, 0.65, 0.1753], ["C", 0.25, 0.75, 0.1753], ["Si", 0.0, 0.0, 0.1402], ["Si", 0.3, 0.1, 0.1402], ["Si", 0.2, 0.4, 0.1402], ["Si", 0.5, 0.5, 0.1402], ["Si", 0.4, 0.8, 0.1402], ["Si", 0.7, 0.9, 0.1402], ["Si", 0.6, 0.2, 0.1402], ["Si", 0.9, 0.3, 0.1402], ["Si", 0.8, 0.6, 0.1402], ["Si", 0.1, 0.7, 0.1402], ["C", 0.25, 0.25, 0.1052], ["C", 0.35, 0.95, 0.1052], ["C", 0.45, 0.65, 0.1052], ["C", 0.55, 0.35, 0.1052], ["C", 0.65, 0.05, 0.1052], ["C", 0.75, 0.75, 0.1052], ["C", 0.85, 0.45, 0.1052], ["C", 0.95, 0.15, 0.1052], ["C", 0.05, 0.85, 0.1052], ["C", 0.15, 0.55, 0.1052], ["Si", 0.1007, 0.1987, 0.0714], ["Si", 0.2021, 0.9006, 0.0697], ["Si", 0.3013, 0.6001, 0.0713], ["Si", 0.3994, 0.3001, 0.0716], ["Si", 0.4967, 0.9985, 0.0684], ["Si", 0.6037, 0.7, 0.0671], ["Si", 0.7042, 0.4009, 0.0701], ["Si", 0.7989, 0.096, 0.0709], ["Si", 0.8966, 0.7978, 0.0689], ["Si", 0.999, 0.4992, 0.0709], ["C", 0.1492, 0.053, 0.035], ["C", 0.4455, 0.154, 0.0359], ["C", 0.3529, 0.4509, 0.0368], ["C", 0.664, 0.5493, 0.0316], ["C", 0.5445, 0.8494, 0.0291], ["C", 0.8441, 0.9482, 0.0332], ["C", 0.7498, 0.2458, 0.0375], ["C", 0.0503, 0.3474, 0.037], ["C", 0.9501, 0.6457, 0.0346], ["C", 0.2528, 0.7467, 0.0353], ["Si", 0.9998, 0.9958, 0.002], ["Si", 0.293, 0.1221, 0.0003], ["Si", 0.1999, 0.4043, 0.0045], ["Si", 0.5104, 0.4857, 0.0036], ["Si", 0.396, 0.7695, 0.9958], ["Si", 0.6901, 0.9217, 0.9946], ["Si", 0.5966, 0.2059, 0.0035], ["Si", 0.9027, 0.2825, 0.0045], ["Si", 0.8332, 0.5741, 0.9909], ["Si", 0.0989, 0.7024, 0.0031], ["O", 0.4935, 0.7976, 0.7481], ["O", 0.0195, 0.5126, 0.6846], ["Zr", 0.3757, 0.5283, 0.5138], ["O", 0.1453, 0.5488, 0.9781], ["Zr", 0.065, 0.7489, 0.8263], ["O", 0.2079, 0.9051, 0.8194], ["O", 0.3141, 0.772, 0.9491], ["O", 0.5304, 0.2164, 0.7143], ["O", 0.2236, 0.4665, 0.472], ["O", 0.6953, 0.0581, 0.7644], ["O", 0.856, 0.4111, 0.9758], ["O", 0.6635, 0.4107, 0.7789], ["O", 0.0219, 0.3403, 0.4454], ["O", 0.2842, 0.3527, 0.795], ["Zr", 0.9836, 0.9912, 0.6542], ["O", 0.0105, 0.0845, 0.7086], ["O", 0.8039, 0.3258, 0.6853], ["O", 0.6436, 0.0742, 0.9757], ["Sn", 0.4612, 0.8969, 0.5214], ["O", 0.0747, 0.1774, 0.8347], ["Sn", 0.8106, 0.0098, 0.5144], ["O", 0.7102, 0.5845, 0.7074], ["O", 0.8122, 0.2385, 0.8365], ["Zr", 0.8555, 0.5863, 0.6596], ["O", 0.1573, 0.9362, 0.6282], ["O", 0.0234, 0.3768, 0.7604], ["Zr", 0.5932, 0.4836, 0.5947], ["O", 0.3881, 0.8218, 0.8763], ["O", 0.2417, 0.2678, 0.977], ["O", 0.0604, 0.9977, 0.9075], ["O", 0.134, 0.7248, 0.8861], ["Sn", 0.2092, 0.4828, 0.7476], ["O", 0.8804, 0.7953, 0.6513], ["O", 0.1789, 0.6618, 0.7746], ["O", 0.388, 0.1405, 0.6162], ["O", 0.2645, 0.4854, 0.904], ["Sn", 0.4777, 0.4293, 0.8028], ["O", 0.3342, 0.0549, 0.529], ["O", 0.8771, 0.7961, 0.8434], ["O", 0.7972, 0.8682, 0.5601], ["Zr", 0.0023, 0.2882, 0.6966], ["Zr", 0.4092, 0.6309, 0.9011], ["O", 0.9523, 0.0165, 0.4699], ["Zr", 0.6989, 0.8621, 0.6142], ["Zr", 0.2825, 0.1414, 0.8221], ["O", 0.8098, 0.4523, 0.6075], ["Sn", 0.9713, 0.3521, 0.8217], ["O", 0.5934, 0.8977, 0.8352], ["O", 0.3963, 0.3823, 0.5622], ["O", 0.5656, 0.5792, 0.543], ["O", 0.4072, 0.0246, 0.7834], ["Zr", 0.5144, 0.6798, 0.6938], ["O", 0.6779, 0.5631, 0.444], ["Sn", 0.8301, 0.239, 0.6001], ["O", 0.7198, 0.8374, 0.9517], ["O", 0.9541, 0.6537, 0.4435], ["O", 0.3572, 0.0438, 0.6923], ["O", 0.885, 0.1726, 0.5437], ["O", 0.5512, 0.3459, 0.9768], ["O", 0.6295, 0.2718, 0.585], ["O", 0.5096, 0.423, 0.6602], ["O", 0.4258, 0.6048, 0.8306], ["O", 0.8988, 0.6329, 0.9454], ["O", 0.4566, 0.1518, 0.4433], ["O", 0.5758, 0.8915, 0.6747], ["O", 0.6416, 0.6598, 0.6312], ["Sn", 0.6415, 0.3889, 0.7163], ["O", 0.7449, 0.2459, 0.4442], ["O", 0.4249, 0.5145, 0.739], ["O", 0.24, 0.7513, 0.4418], ["O", 0.5003, 0.8892, 0.5878], ["O", 0.6129, 0.6449, 0.8929], ["Zr", 0.355, 0.9209, 0.6378], ["O", 0.1813, 0.0554, 0.4436], ["Zr", 0.3813, 0.2498, 0.6701], ["O", 0.3226, 0.0954, 0.8792], ["O", 0.4662, 0.618, 0.9742], ["O", 0.9479, 0.1425, 0.9746], ["O", 0.5069, 0.8493, 0.4482], ["O", 0.3345, 0.0139, 0.9644], ["O", 0.4741, 0.4426, 0.4659], ["Zr", 0.9376, 0.142, 0.8907], ["O", 0.7562, 0.0401, 0.8828], ["O", 0.355, 0.7253, 0.6593], ["O", 0.4984, 0.2386, 0.8308], ["O", 0.2194, 0.3354, 0.6998], ["Zr", 0.4037, 0.8207, 0.8096], ["O", 0.789, 0.0521, 0.6297], ["O", 0.0145, 0.5395, 0.8406], ["O", 0.3522, 0.7318, 0.5195], ["Sn", 0.6563, 0.1005, 0.8257], ["O", 0.6018, 0.0562, 0.5226], ["Zr", 0.721, 0.8142, 0.8846], ["O", 0.0552, 0.8504, 0.9796], ["Sn", 0.25, 0.9312, 0.9103], ["O", 0.9828, 0.3452, 0.8958], ["O", 0.7384, 0.8785, 0.4704], ["Sn", 0.4609, 0.1852, 0.557], ["O", 0.006, 0.2108, 0.6342], ["Zr", 0.0649, 0.5351, 0.9083], ["Sn", 0.5315, 0.0047, 0.7303]]}, "definitions": "The barrier for holes is the channel's valence edge less the insulator's, and that for electrons is the insulator's conduction edge less the channel's. By our own rule, the glass's valence edge passes over one filled level for every 20 anions, which in oxides usually puts it 0.2 to 0.7 eV under the highest, and with nitrogen can put it further. Its conduction edge passes over up to as many empty levels that are spread over fewer than ten atoms.", "run_times": ["r²SCAN and HSE06 on the channel's crystal in our DFT code (8 atoms): 9 s on 16 vCPUs (AMD EPYC).", "melt, quench and vibrations of the glass with PET-MAD, 6 runs (105 atoms): 2,635 to 2,782 s each on 4 vCPUs (AMD EPYC).", "r²SCAN relaxation of the glass in our DFT code, 6 runs (105 atoms): 156 to 496 s each on 16 vCPUs (AMD EPYC, Intel Xeon).", "levels of the glass in our DFT code, once with HSE06 and twice with dielectric-dependent PBE0, 6 runs (105 atoms): 268 to 823 s each on 16 vCPUs (AMD EPYC, Intel Xeon).", "melt and quench of the insulator on the channel with PET-MAD, 10 runs (231 atoms): 689 to 1,535 s each on 16 vCPUs (AMD EPYC, Intel Xeon).", "r²SCAN relaxation of the stack in our DFT code, 10 runs (231 atoms): 81 to 292 s each on 16 vCPUs (AMD EPYC, Intel Xeon)."]}